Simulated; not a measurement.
{"formula": "Cu2TiSn", "space_group": "P4/mmm", "property": "magnetic ground state among collinear orders", "method": {"name": "r²SCAN", "program": "dft", "known_error": "On metals with no moment on V to Ni or in an f shell in our tests, it told rightly whether a magnet has a net moment or is an antiferromagnet in 4 of 7, gave moments to 7 of 18 that have no magnetic order, and made weak magnets' moments several times too large. Its competing phases and elements may have used any of our builds. Put on one zero, their energies agreed within 0.13 meV per atom in nine of ten, but about one magnetic run in fifty ended in another state."}, "notes": ["The moments are spins alone, and a site's is that within a sphere whose radius is about 0.4 of its atom's shortest bond.", "The values with spin–orbit coupling rest on a further run, with no atom moved and the spins started along c. All the others leave it out."], "caution": "Some of these results are doubtful; see the notes after them.", "values": {"magnetic_order": "antiferromagnetic", "kind_of_order_is_decided_in_this_method": true, "net_moment_μB_per_formula_unit": 0.0, "site_moments_μB": {"Ti": [0.67, -0.67]}, "with_spin_orbit": {"sizes_of_spin_moments_μB": {"Ti": 0.7}}, "without_it_on_the_same_k_points": {"sizes_of_spin_moments_μB": {"Ti": 0.7}}, "list_of_orders": [{"order": "the ground state's order (spins opposed in all of the Ti–Ti pairs at 3.94 Å)", "energy_meV_per_magnetic_atom": -23}, {"order": "no moments", "energy_meV_per_magnetic_atom": 0}]}, "structure": {"cell": {"a": 3.959, "c": 3.923}, "sites": [["Cu", "2e", 0, 0.5, 0.5], ["Ti", "1a", 0, 0, 0], ["Sn", "1c", 0.5, 0.5, 0]], "relaxed_in": "r²SCAN", "starting_structure": "a calculated one from the Alexandria database"}, "ground_state": {"method": "r²SCAN", "program": "dft", "energy_above_hull_meV_per_atom": 64}, "notes_on_the_results": {"notes": ["By their coarse meshes of k-points, the list's energies can be several meV off.", "Spins are opposed in all of the Ti–Ti pairs at 3.92 Å and in all at 3.96 Å. The spins form alternating (111) layers, 2.3 Å apart. Only some starts reach its moments, and DFT often gives such a metal moments that the real one lacks, so this one's may not be real.", "This is the lowest state found from nine collinear starts. The list's distances and energies, per Ti, are from rougher runs with fewer k-points, on the structure relaxed from parallel spins. With the two compared states relaxed and with the full k-points, this state lies 22 meV per Ti below the state without moments."]}}